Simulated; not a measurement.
{"formula": "Zr15N16", "space_group": "P-1", "property": "relaxed structure and formation energy", "method": {"name": "r²SCAN", "program": "dft", "known_error": "On compounds other than oxides and halides in our tests, it missed measured formation enthalpies by 0.06 eV per atom and volumes by 1.6% on average. Its competing phases and elements may have used any of our builds. Put on one zero, their energies agreed within 0.13 meV per atom in nine of ten, but about one magnetic run in fifty ended in another state."}, "notes": ["A learned potential took the relaxation's first steps, and DFT finished it. No distortion of lower symmetry was looked for, except any that an order of spins or orbitals brings, so the crystal may be unstable against one.", "The hull is built from a list of measured and predicted phases of these elements, in the same method. Most of those were relaxed by a learned potential and then loosely by DFT, which in a few left the potential's cell as it was.", "In our tests the cohesive energies of 22 transition metals missed by 0.4 eV per atom on average, and a compound carries its elements' errors in proportion.", "The states at the Fermi level are averaged over about 0.1 eV.", "A label such as Zr1 counts that element's sites, in the structure's order.", "The formation energy is relative to ω-Zr (lower in r²SCAN than its usual form) and N₂ molecules.", "Our list of phases has no other structure of this formula, so none was compared."], "structure": {"cell": {"a": 5.609, "b": 8.552, "c": 8.55, "alpha": 106.55, "beta": 90.06, "gamma": 102.64}, "sites": [["Zr", "1a", 0, 0, 0], ["Zr", "2i", 0.0596, 0.6796, 0.122], ["Zr", "2i", 0.1445, 0.3766, 0.2452], ["Zr", "2i", 0.1895, 0.0607, 0.3733], ["Zr", "2i", 0.2452, 0.7509, 0.5065], ["Zr", "2i", 0.3139, 0.4386, 0.6327], ["Zr", "2i", 0.3789, 0.1357, 0.7564], ["Zr", "2i", 0.4301, 0.8052, 0.8784], ["N", "1f", 0.5, 0, 0.5], ["N", "1g", 0, 0.5, 0.5], ["N", "2i", 0.0616, 0.1882, 0.6254], ["N", "2i", 0.122, 0.8764, 0.7537], ["N", "2i", 0.1725, 0.5649, 0.8702], ["N", "2i", 0.2439, 0.2438, 0], ["N", "2i", 0.3108, 0.9371, 0.1246], ["N", "2i", 0.3686, 0.6297, 0.2597], ["N", "2i", 0.4425, 0.3121, 0.3764]], "relaxed_in": "r²SCAN", "before_relaxation": {"source": "a calculated one from the Open Quantum Materials Database", "space_group": "P-1", "cell": {"a": 5.622, "b": 8.575, "c": 8.575, "alpha": 106.51, "beta": 90.07, "gamma": 102.68}, "sites": [["Zr", "1a", 0, 0, 0], ["Zr", "2i", 0.0596, 0.6797, 0.122], ["Zr", "2i", 0.1434, 0.3763, 0.2451], ["Zr", "2i", 0.1896, 0.061, 0.3736], ["Zr", "2i", 0.2454, 0.751, 0.5061], ["Zr", "2i", 0.3138, 0.4387, 0.6325], ["Zr", "2i", 0.3785, 0.1351, 0.7565], ["Zr", "2i", 0.4306, 0.8055, 0.8782], ["N", "1f", 0.5, 0, 0.5], ["N", "1g", 0, 0.5, 0.5], ["N", "2i", 0.0619, 0.1882, 0.6255], ["N", "2i", 0.1222, 0.8763, 0.7536], ["N", "2i", 0.175, 0.5644, 0.871], ["N", "2i", 0.246, 0.2459, 0.0001], ["N", "2i", 0.3111, 0.9373, 0.1247], ["N", "2i", 0.3698, 0.6288, 0.2578], ["N", "2i", 0.4421, 0.3123, 0.3766]]}}, "values": {"formation_energy_eV_per_atom": -1.911, "energy_above_hull_meV_per_atom": 10, "cohesive_energy_eV_per_atom": 7.14, "band_gap_eV": 0.0, "states_at_fermi_level_per_eV_per_atom": 0.29, "unenhanced_sommerfeld_coefficient_mJ_per_K2_per_mol_of_atoms": 0.69, "density_g_per_cm3": 6.91, "volume_Å3_per_atom": 12.34, "magnetic_order": "none", "dimensions_of_bonding": 3, "is_polar": false, "nearest_neighbours_Å": {"Zr–N": 2.22}, "neighbours": {"Zr1 and Zr5": "6 N at 2.23 to 2.31 Å and 12 Zr at 3.22 to 3.30 Å [ZrN₆ octahedron]", "Zr2": "6 N at 2.23 to 2.33 Å and 10 Zr at 3.11 to 3.29 Å [ZrN₆ octahedron, angles 87 to 96°]", "Zr3, Zr6, Zr7 and Zr8": "6 N at 2.22 to 2.37 Å and 11 Zr at 3.13 to 3.35 Å [ZrN₆ octahedron, angles 86 to 97°]", "Zr4": "6 N at 2.27 to 2.31 Å and 12 Zr at 3.22 to 3.29 Å [ZrN₆ octahedron]", "N1, N2, N3, N4 and N7": "6 Zr at 2.25 to 2.37 Å", "N5, N6 and N8": "5 Zr at 2.22 to 2.30 Å", "N9": "6 Zr at 2.25 to 2.34 Å"}, "lowest_mixture_of_other_formulas": [{"formula": "ZrN", "space_group": "P6_3/mmc", "share_of_atoms": 0.71, "formation_energy_eV_per_atom": -1.953, "structure_is_from": "our own calculations"}, {"formula": "Zr4N5", "space_group": "C2/m", "share_of_atoms": 0.29, "formation_energy_eV_per_atom": -1.844, "structure_is_from": "OQMD"}], "energy_above_that_mixture_meV_per_atom": 10}, "notes_on_the_results": {"notes": ["Through its 6 N, each Zr shares edges with 10 to 12 Zr, and corners with 4 to 6 Zr (Zr–N–Zr 172 to 180°).", "The ZrN in the mixture lies 16 meV per atom below a measured form, which is in space group Fm-3m (COD 1538058).", "No lower state came from starting with parallel spins."]}, "run_times": {"relaxation_and_ground_state": ["The learned potential PET-MAD, first guess at the structure, which DFT may not use (31 atoms): 17 s on 4 vCPUs (AMD EPYC).", "r²SCAN single point, 3 runs (31 atoms): from 37 s (36 k-points, spin-polarised) to 74 s (96 k-points, spin-polarised, light settings) on 4 vCPUs (Intel Xeon 6975P-C), summing to 2.6 min.", "r²SCAN single point (31 atoms, 630 k-points): 6 s on one H100 GPU.", "r²SCAN single point (31 atoms, 96 k-points, spin-polarised, light settings): 34 s on 16 vCPUs (AMD EPYC).", "r²SCAN relaxation, 2 runs (31 atoms): 41 s (112 k-points, 5 steps) and 2.9 min (630 k-points, 4 steps) on 16 vCPUs (AMD EPYC).", "r²SCAN single point with band energies (31 atoms, 140 k-points, bands at 314 k-points): 68 s on 16 vCPUs (AMD EPYC).", "Together these used 96 vCPU-minutes and 6 s of an H100."]}}